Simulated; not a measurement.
{"formula": "Y2MgCu3Ga4", "space_group": "P-4m2", "property": "Bader charges", "method": {"name": "r²SCAN, with Bader's analysis of the density", "program": "our DFT code", "known_error": "In our tests on over 100 crystals, our DFT code's and VASP's mean charges of an element differed by 0.01 e in the median, and by about 0.3 e at most, in perchlorates, where our DFT code's match a calculation with all the electrons."}, "notes": ["Sites are numbered by element in the order of the structure's list, and are given only where an element's atoms differ by 0.05 e or more.", "A Bader charge is not an oxidation state: in a salt it's usually smaller, and in an alloy it also counts how the atoms share the space.", "Our own script averages the atoms' charges, and gives any maximum of the density on a bond between two like atoms of a non-metal or metalloid to those atoms.", "Electrons between the atoms, as in an electride, count as an atom's unless the density has a maximum there."], "values": {"mean_charges_e": {"Y": 1.69, "Mg": 1.52, "Cu": -0.75, "Ga": -0.66}, "charges_of_unlike_sites_e": {"Ga1": -0.16, "Ga2": -0.15, "Ga3": -1.16}, "mean_basin_volumes_Å3": {"Y": 16.3, "Mg": 6.2, "Cu": 18.1, "Ga": 21.0}}, "structure": {"cell": {"a": 4.061, "c": 10.742}, "sites": [["Y", "2g", 0, 0.5, 0.2644], ["Mg", "1a", 0, 0, 0], ["Cu", "1b", 0.5, 0.5, 0], ["Cu", "2g", 0, 0.5, 0.6282], ["Ga", "1c", 0.5, 0.5, 0.5], ["Ga", "1d", 0, 0, 0.5], ["Ga", "2g", 0, 0.5, 0.8475]], "relaxed_in": "r²SCAN", "starting_structure": "a calculated one from the Alexandria database"}, "ground_state": {"method": "r²SCAN", "program": "our DFT code", "energy_above_hull_meV_per_atom": 49, "magnetic_order": "none"}, "run_times": {"this_property": ["Our DFT code, r²SCAN single point with Bader charges (10 atoms, 486 k-points): 36 s on 4 vCPUs (AMD EPYC)."]}}